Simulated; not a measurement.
{"what": "The passage of one Sc atom through monolayer h-BN with a 21.8° tilt boundary of pentagons and heptagons, with N–N bonds.", "series": ["Metals through monolayer h-BN with a 21.8° tilt boundary of pentagons and heptagons, with N–N bonds (the metal changes)", "Sc through openings in monolayer h-BN (the opening changes)"], "method": "Plane-wave PAW DFT in our DFT code, with a smooth cutoff about 510 eV, Gaussian smearing of 0.01 eV, a dipole correction and a search for lower electronic states at each minimum and top. Structures, and every value that names no other method, are from r²SCAN+rVV10 on Γ alone, at its own lattice constant. The values of HSE06+rVV10, rev-vdW-DF2, RPBE are single points at those structures, and not their own minima or saddles. HSE06's rVV10 has our DFT code's own fitted damping. RPBE has no dispersion. The periodic cell is neutral, with one guest, and the sheet free-standing, with no substrate, metal film or field. Energies are static, with no zero-point or thermal terms, and with collinear spin and no spin–orbit coupling.", "search": "The learned potential PET-MAD-S 1.6 proposed the structures: it dropped the atom on up to ten spots of each face (or of one, where they're alike) and put it at 16 random places in the sheet, all within 2.3 Å of the defect's middle, and relaxed 15 ways through, of which 2 had their minima relaxed in DFT. The minima and tops given here were then relaxed in r²SCAN+rVV10, with every atom free and the cell fixed, the tops by a climbing elastic band. The atom was also dropped into the widest channel in r²SCAN+rVV10 itself. The path is the lowest over all those hops, which may be joined through copies by symmetry. Hops that looked far lower than the highest weren't climbed. No path was tried on which the atom stays behind in place of one of the sheet's, so a lower route may exist.", "lab_check": "The barriers are unchecked, as we found no measured one for a metal's passage through a known opening. Against related measurements, mostly on supported sheets or bulk crystals, r²SCAN+rVV10 missed two of our marks. Taking a top under the free atom's energy plus 0.3 eV as passable, it gave 4 of 5 reported outcomes (3 of them inferred with DFT's help), but not the only one that was blocked, Au at bilayer silica. For K on graphene it gave a binding 46% (0.46 eV) stronger, and a height just over 7% lower, than those on graphite, against marks of 25% and 7%. It met our marks on 6 bond lengths in graphene's holes (1.2% off on average; 4 are EXAFS fits of N-doped carbon powders) and on adatoms' sites and magnetism (5 of 6 right, but not Co's site).", "known_errors": "The search can miss a lower path or minimum. A second one, with other random starts and twice the effort, moved 5 of 58 random cases' barriers by over 0.1 eV: one down by 0.4 eV (53%), and four up by 8 to 14%. Another learned potential led DFT to a barrier over 0.1 eV lower in 2 of 27 (by 4 to 5%), and to such a deeper minimum in 1 of 28 (by 7% of its binding). Cells about twice as large moved 10 barriers by 0.05 eV on average (1.5% of their mean, but 45% of the smallest), and their binding energies by up to 7%, though the cases that depend most on the k-mesh weren't among them. In 4 cases VASP, on the same structures, differed by up to 0.02 eV in the barrier (at most 8%) and up to 0.13 eV in the binding energy (29% of that one).", "definitions": "A minimum counts if the guest has pulled none of the sheet's atoms from its place and lies within 3.1 Å of the defect's axis, or else only where no other was found. A landing is the lowest such one that an atom dropped from that side relaxed into, which can lie within the sheet, or at which the proposed paths stopped at over 0.5 Å from the middle on that side, if the way from there has the same top. A barrier is the path's top over that landing, so it leaves out the energy to get away again afterwards. The binding energy is the free atom's and the empty sheet's, less that of the deepest minimum that counts, which needn't lie on the path. A height is over the sheet's middle plane, as that lies about the atom. The solid metal is hcp Sc.", "empty_sheet": {"cell": "B48N48", "unstrained_lattice_constant_A": 2.499, "faces_are_alike": false, "widest_straight_channel_radius_to_the_nuclei_A": 1.58, "buckling_A": 2.12, "cell_moment_muB": {"r²SCAN+rVV10": 0.0, "HSE06+rVV10": 0.0, "rev-vdW-DF2": 0.0, "RPBE": 0.0}, "highest_filled_and_lowest_empty_level_from_the_upper_vacuum_eV": {"r²SCAN+rVV10": [-5.38, -2.06], "HSE06+rVV10": [-5.95, -1.81]}, "about": "The cell holds two opposed boundaries, 9.7 Å apart, and its sides were relaxed before the guest came. The second has the other element's like bonds, and the levels can be its."}, "free_atom_moment_muB": {"r²SCAN+rVV10": 1.0, "HSE06+rVV10": 1.0, "rev-vdW-DF2": 1.0, "RPBE": 1.0}, "outcome": "A trap lies on the path, out of which the atom has to climb about 3.3 eV in r²SCAN+rVV10, more than the barrier from above. On the way from below the atom meets a trap, out of which it has to climb about 3.5 eV in r²SCAN+rVV10, more than the barrier from that side. The highest hop stays outside the sheet, on one face, so the crossing itself is easier than the barrier.", "energies": {"barrier_from_above_eV": {"r²SCAN+rVV10": 0.54, "HSE06+rVV10": 0.45, "rev-vdW-DF2": 0.63, "RPBE": 0.82}, "binding_energy_eV": {"r²SCAN+rVV10": 3.68, "HSE06+rVV10": 3.13, "rev-vdW-DF2": 3.63, "RPBE": 3.34}, "top_over_the_free_atom_eV": {"r²SCAN+rVV10": -0.16, "HSE06+rVV10": 0.12, "rev-vdW-DF2": 0.01, "RPBE": 0.78}, "top_over_the_deepest_minimum_eV": {"r²SCAN+rVV10": 3.52, "HSE06+rVV10": 3.25, "rev-vdW-DF2": 3.64, "RPBE": 4.12}, "deepest_minimum_over_the_solid_metal_eV": {"r²SCAN+rVV10": 0.52}, "top_over_the_solid_metal_eV": {"r²SCAN+rVV10": 4.04}, "deepest_minimum_over_an_adatom_on_the_perfect_sheet_eV": {"r²SCAN+rVV10": -3.03, "HSE06+rVV10": -2.84, "rev-vdW-DF2": -3.1, "RPBE": -3.4}, "top_over_an_adatom_on_the_perfect_sheet_eV": {"r²SCAN+rVV10": 0.49, "HSE06+rVV10": 0.41, "rev-vdW-DF2": 0.55, "RPBE": 0.72}}, "landing_from_above": {"height_A": 2.11, "nearest_neighbours_A": {"N": [2.52, 2.53, 2.56], "B": [2.54, 2.55, 2.57]}, "guest_hirshfeld_moment_muB": 2.12, "guest_bader_charge_e": 0.55, "largest_move_of_a_sheet_atom_A": 0.09, "cell_moment_muB": {"r²SCAN+rVV10": 3.0, "HSE06+rVV10": 3.0, "rev-vdW-DF2": 3.0, "RPBE": 3.0}, "highest_filled_and_lowest_empty_level_from_the_upper_vacuum_eV": {"r²SCAN+rVV10": [-3.1, -2.15], "HSE06+rVV10": [-3.42, -1.92]}}, "landing_from_below": {"height_A": -2.01, "nearest_neighbours_A": {"N": [2.34, 2.34], "B": [2.38]}, "guest_hirshfeld_moment_muB": 0.98, "guest_bader_charge_e": 0.69, "largest_move_of_a_sheet_atom_A": 0.37, "cell_moment_muB": {"r²SCAN+rVV10": 1.0, "HSE06+rVV10": 1.0, "rev-vdW-DF2": 1.0, "RPBE": 1.0}, "highest_filled_and_lowest_empty_level_from_the_upper_vacuum_eV": {"r²SCAN+rVV10": [-3.29, -2.07], "HSE06+rVV10": [-3.56, -1.84]}}, "deepest_minimum": {"height_A": 1.91, "nearest_neighbours_A": {"N": [1.96, 1.96]}, "guest_hirshfeld_moment_muB": 0.82, "guest_bader_charge_e": 1.32, "sheet_bonds_opened": ["N–N from 1.43 to 2.53 Å"], "largest_move_of_a_sheet_atom_A": 2.77, "cell_moment_muB": {"r²SCAN+rVV10": 1.0, "HSE06+rVV10": 1.0, "rev-vdW-DF2": 1.0, "RPBE": 1.0}, "highest_filled_and_lowest_empty_level_from_the_upper_vacuum_eV": {"r²SCAN+rVV10": [-3.53, -2.35], "HSE06+rVV10": [-3.82, -2.12]}}, "top_of_the_path": {"height_A": 2.07, "nearest_neighbours_A": {"N": [2.44, 2.48, 2.67, 2.69], "B": [2.65, 2.69, 2.69]}, "guest_hirshfeld_moment_muB": 2.21, "guest_bader_charge_e": 0.48, "largest_move_of_a_sheet_atom_A": 1.59, "cell_moment_muB": {"r²SCAN+rVV10": 3.0, "HSE06+rVV10": 3.0, "rev-vdW-DF2": 1.0, "RPBE": 1.0}, "highest_filled_and_lowest_empty_level_from_the_upper_vacuum_eV": {"r²SCAN+rVV10": [-2.54, -2.37], "HSE06+rVV10": [-3.04, -2.12]}, "energy_of_bending_the_sheet_alone_eV": 0.61}, "path": {"about": "From above to below, in r²SCAN+rVV10. Energies count from the landing from above, and the images' include the smearing's entropy.", "steps": [{"minimum_eV": 0.0, "height_A": 2.11, "nearest_neighbours_A": {"N": [2.52, 2.53, 2.56], "B": [2.54, 2.55, 2.57]}}, {"hop": "climbed", "top_eV": 0.19, "images_height_A": [2.11, 2.32, 2.32, 2.09, 1.98], "images_eV": [0.0, 0.16, 0.15, 0.19, 0.14], "images_cell_moment_muB": [3.0, 3.0, 3.0, 3.0, 3.0]}, {"minimum_eV": 0.14, "height_A": 1.98, "nearest_neighbours_A": {"N": [2.52, 2.52, 2.65, 2.65], "B": [2.61, 2.61, 2.71]}}, {"hop": "climbed", "top_eV": 0.54, "images_height_A": [1.98, 2.03, 2.07, 2.07, 2.0, 1.91], "images_eV": [0.14, 0.3, 0.54, 0.32, -0.07, -2.98], "images_cell_moment_muB": [3.0, 3.0, 3.0, 3.0, 1.0, 1.0]}, {"minimum_eV": -2.98, "height_A": 1.91, "nearest_neighbours_A": {"N": [1.96, 1.96]}}, {"hop": "climbed", "top_eV": -0.64, "images_height_A": [1.91, 1.93, 1.89, 1.91, 1.36, 1.07, -0.33, -1.77, -1.91], "images_eV": [-2.98, -2.61, -2.12, -2.83, -1.93, -1.53, -0.64, -2.47, -2.98], "images_cell_moment_muB": [1.0, 1.0, 1.0, 1.0, 1.0, 1.0, 1.0, 1.0, 1.0], "its_dips_relaxed": [{"minimum_eV": -2.98, "height_A": 1.91, "nearest_neighbours_A": {"N": [1.96, 1.96]}}]}, {"minimum_eV": -2.98, "height_A": -1.91, "nearest_neighbours_A": {"N": [1.96, 1.96]}}, {"hop": "climbed", "top_eV": 0.29, "images_height_A": [-1.91, -1.91, -1.82, -1.83, -2.03, -2.01], "images_eV": [-2.98, -2.97, -2.81, -1.46, 0.29, -0.11], "images_cell_moment_muB": [1.0, 1.0, 1.0, 1.0, 3.0, 1.0]}, {"minimum_eV": -0.11, "height_A": -2.01, "nearest_neighbours_A": {"N": [2.34, 2.34], "B": [2.38]}}], "crosses_this_far_from_the_axis_A": 0.4}, "structures": {"about": "Cartesian positions in Å, from r²SCAN+rVV10, of the guest and of 24 of the sheet's atoms about its way.", "cell": [[13.253, 0.0, 0.0], [0.0, 19.338, 0.0], [0.0, 0.0, 14.0]], "empty": ["N -3.33 2.40 -0.68", "B -2.83 1.11 -0.91", "N -1.46 0.71 -0.86", "N 0.97 1.36 -0.62", "B -0.44 1.68 -0.63", "B -0.01 4.13 -0.19", "N -0.94 3.06 -0.43", "B -2.35 3.40 -0.40", "N 1.41 3.86 -0.24", "B 1.88 2.52 -0.53", "B 3.79 -1.11 -0.91", "N 3.30 2.40 -0.68", "N -0.94 -3.06 -0.43", "N 2.93 0.00 -1.04", "B 3.79 1.11 -0.91", "N -1.46 -0.71 -0.86", "B -0.44 -1.68 -0.63", "N 0.97 -1.36 -0.62", "B 1.54 0.00 -0.78", "B 1.88 -2.52 -0.53", "N 3.30 -2.40 -0.68", "N -3.33 -2.40 -0.68", "B -2.83 -1.11 -0.91", "N -3.70 0.00 -1.04"], "landing_from_above": ["Sc 0.49 2.37 1.61", "N -3.32 2.39 -0.68", "B -2.84 1.10 -0.96", "N -1.47 0.70 -0.95", "N 0.97 1.36 -0.65", "B -0.46 1.66 -0.64", "B -0.01 4.14 -0.15", "N -0.94 3.05 -0.40", "B -2.36 3.40 -0.37", "N 1.41 3.85 -0.22", "B 1.90 2.52 -0.54", "B 3.80 -1.11 -0.92", "N 3.32 2.40 -0.72", "N -0.94 -3.06 -0.46", "N 2.94 0.00 -1.06", "B 3.80 1.11 -0.94", "N -1.47 -0.72 -0.93", "B -0.45 -1.69 -0.67", "N 0.96 -1.36 -0.65", "B 1.54 -0.01 -0.80", "B 1.87 -2.52 -0.54", "N 3.30 -2.39 -0.68", "N -3.33 -2.40 -0.71", "B -2.84 -1.11 -0.96", "N -3.70 0.00 -1.08"], "landing_from_below": ["Sc -0.21 0.00 -2.79", "N -3.32 2.39 -0.67", "B -2.85 1.11 -0.96", "N -1.45 0.72 -0.95", "N 0.96 1.38 -0.70", "B -0.42 1.71 -0.63", "B 0.00 4.13 -0.15", "N -0.94 3.06 -0.39", "B -2.35 3.40 -0.36", "N 1.41 3.85 -0.23", "B 1.88 2.53 -0.57", "B 3.79 -1.10 -1.00", "N 3.30 2.40 -0.75", "N -0.94 -3.06 -0.39", "N 2.95 0.00 -1.22", "B 3.79 1.10 -1.00", "N -1.45 -0.72 -0.95", "B -0.42 -1.71 -0.63", "N 0.96 -1.38 -0.70", "B 1.50 0.00 -1.14", "B 1.88 -2.53 -0.57", "N 3.30 -2.40 -0.75", "N -3.32 -2.39 -0.67", "B -2.85 -1.11 -0.96", "N -3.70 0.00 -1.07"], "deepest_minimum": ["Sc -0.50 0.00 3.01", "N -3.31 2.36 0.67", "B -2.80 1.21 1.36", "N -1.46 1.27 1.85", "N 0.91 1.41 0.91", "B -0.50 1.90 1.02", "B 0.00 4.14 0.06", "N -0.95 3.11 0.35", "B -2.37 3.39 0.31", "N 1.40 3.85 0.23", "B 1.86 2.54 0.64", "B 3.78 -1.11 0.98", "N 3.29 2.40 0.75", "N -0.95 -3.11 0.36", "N 2.91 0.00 1.13", "B 3.78 1.11 0.98", "N -1.46 -1.26 1.86", "B -0.50 -1.90 1.03", "N 0.91 -1.41 0.92", "B 1.48 0.00 1.03", "B 1.86 -2.54 0.65", "N 3.29 -2.40 0.76", "N -3.31 -2.36 0.68", "B -2.80 -1.21 1.36", "N -3.61 0.00 1.38"], "top_of_the_path": ["Sc 0.13 0.45 2.02", "N -3.33 2.35 -0.37", "B -2.84 1.14 0.10", "N -1.45 0.75 0.14", "N 0.96 1.32 -0.39", "B -0.44 1.68 -0.30", "B -0.01 4.10 -0.71", "N -0.94 3.02 -0.59", "B -2.35 3.37 -0.60", "N 1.40 3.81 -0.73", "B 1.88 2.46 -0.64", "B 3.81 -1.12 -0.06", "N 3.30 2.30 -0.77", "N -0.94 -3.01 0.64", "N 2.95 -0.09 -0.46", "B 3.81 1.00 -0.63", "N -1.45 -0.63 0.51", "B -0.44 -1.66 0.44", "N 0.96 -1.34 0.21", "B 1.56 -0.03 -0.17", "B 1.88 -2.49 0.43", "N 3.30 -2.34 0.40", "N -3.33 -2.29 0.79", "B -2.84 -1.00 0.68", "N -3.70 0.10 0.49"]}, "run_times": ["relaxation with r²SCAN+rVV10 in our DFT code (2 atoms): 4 s on 8 vCPUs (AMD EPYC).", "starting structures, relaxed by the learned potential PET-MAD-S 1.6 (96 atoms): 104 s on 4 vCPUs (AMD EPYC).", "relaxation with r²SCAN+rVV10 in our DFT code (96 atoms): 42 s on 16 vCPUs (AMD EPYC).", "r²SCAN+rVV10 relaxations in our DFT code, with searches for lower electronic states, 17 runs (96 to 97 atoms): 32 to 1,711 s each on 16 vCPUs (AMD EPYC, AMD EPYC 9755, Intel Xeon).", "a search for resting places and paths, by the learned potential PET-MAD-S 1.6 (97 atoms): 1,834 s on 8 vCPUs (AMD EPYC).", "r²SCAN+rVV10 climbing elastic band in our DFT code, with a search for lower electronic states at its top, 5 runs (97 atoms): 1,629 to 4,757 s each on 16 vCPUs (AMD EPYC, Intel Xeon).", "single points in our DFT code, with searches for lower electronic states, by r²SCAN+rVV10, rev-vdW-DF2, RPBE, 6 runs (1 to 97 atoms): 68 to 651 s each on 16 vCPUs (AMD EPYC, AMD EPYC 9755, Intel Xeon).", "HSE06+rVV10 single point in our DFT code, started from r²SCAN+rVV10's, with searches for lower electronic states, 4 runs (97 atoms): 27 to 41 s each on one H100.", "single points in our DFT code, with searches for lower electronic states, by r²SCAN+rVV10 (96 atoms): 54 s on 16 vCPUs (AMD EPYC 9755).", "HSE06+rVV10 single point in our DFT code, started from r²SCAN+rVV10's, with searches for lower electronic states, 2 runs (1 to 96 atoms): 18 s each on one H200.", "r²SCAN+rVV10 relaxation of the solid metal in our DFT code (2 atoms): 41 s on 8 vCPUs (Intel Xeon)."]}